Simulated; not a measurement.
{"formula": "DyMgPd", "space_group": "P-62m", "property": "electric field gradients and quadrupole couplings", "method": {"name": "r²SCAN", "program": "our DFT code", "known_error": "In our tests on 74 crystals, 83 quadrupole couplings of various elements lay typically 10% from the measured ones, and within 25% four times in five, though small ones can be far off."}, "notes": ["The gradients are for atoms at rest. Vzz is the tensor's principal value of largest size. A coupling is the size of eQVzz/h, for the isotope's tabulated quadrupole moment Q (Stone, IAEA, INDC(NDS)-0833, 2021). A site's number counts its element's sites in the structure's order.", "In our tests on five metals of lanthanides with 4f in the core, each relaxed in both codes, our DFT code's and VASP's gradients at atoms other than the lanthanide and Pt differed by up to a quarter, and small ones and their asymmetries by more.", "Any hyperfine field from the 4f moments of Dy is left out.", "The remaining notes are on the crystal's structure and ground state.", "Dy is calculated as trivalent, with its 4f electrons held in the core, so their moment and levels are left out. Its PAW file is pslibrary's, regenerated with an added f projector that was set by agreement with VASP."], "caution": "Some of these results are doubtful; see the notes after them.", "values": {"sites": {"Dy": {"Vzz_1e21_V_per_m2": null}, "Mg": {"Vzz_1e21_V_per_m2": 0.47, "asymmetry": 0.51, "Vzz_axis": "at right angles to c", "isotope": "25Mg", "quadrupole_coupling_size_MHz": 2.28, "highest_NQR_line_MHz": 0.655}, "Pd1": {"Vzz_1e21_V_per_m2": 3.07, "asymmetry": 0.0, "isotope": "105Pd", "quadrupole_coupling_size_MHz": 49.0, "highest_NQR_line_MHz": 14.7}, "Pd2": {"Vzz_1e21_V_per_m2": 7.44, "asymmetry": 0.0, "isotope": "105Pd", "quadrupole_coupling_size_MHz": 119, "highest_NQR_line_MHz": 35.6}}}, "structure": {"cell": {"a": 7.433, "c": 4.024}, "sites": [["Dy", "3f", 0.413, 0, 0], ["Mg", "3g", 0.7565, 0, 0.5], ["Pd", "1a", 0, 0, 0], ["Pd", "2d", "1/3", "2/3", 0.5]], "relaxed_in": "r²SCAN", "starting_structure": "a calculated one from the Materials Project"}, "ground_state": {"method": "r²SCAN", "program": "our DFT code", "energy_above_hull_meV_per_atom": 0, "magnetic_order_without_4f_moments": "none"}, "notes_on_the_results": {"notes": ["In 10²¹ V/m², Vzz comes out as +3.66 (asymmetry 0.20) at Dy. That isn't given as a value, since the 4f electrons are frozen as a round shell, which leaves out their own gradient.", "The gradient at Pd1 and Pd2 is what is left of large parts that cancel. In our repeats of gradients over 0.3 × 10²¹ V/m² that passed our other checks, our DFT code's and VASP's sizes differed by over a quarter at 3 of 36 sites of Pd and 12 of 55 of Pt.", "At Pd1 and Pd2, a coarser mesh of k-points may change the gradient by up to a quarter, or by 0.04 × 10²¹ V/m² where it is small."]}, "run_times": {"this_property": ["Our DFT code, r²SCAN single point with electric field gradients (9 atoms, 2,420 k-points): 21 s on 16 vCPUs (AMD EPYC).", "Our DFT code, r²SCAN single point with electric field gradients (9 atoms, 1,296 k-points): 53 s on 4 vCPUs (AMD EPYC).", "Together these used 9.1 vCPU-minutes."]}}